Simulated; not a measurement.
{"formula": "Rb3Hg2NiF9", "space_group": "P-3m1", "property": "magnetic ground state among collinear orders", "method": {"name": "r²SCAN+U (U = 2.4 eV on Ni)", "program": "dft", "known_error": "On oxides and halides with a U in our tests, it told rightly whether a magnet has a net moment or is an antiferromagnet in 158 of 184, missed measured ordered moments by 0.3 μB on average, and gave an order to 10 of 11 that really have none. Its competing phases and elements may have used any of our builds. Put on one zero, their energies agreed within 0.13 meV per atom in nine of ten, but about one magnetic run in fifty ended in another state."}, "notes": ["The moments are spins alone, and a site's is that within a sphere whose radius is about 0.4 of its atom's shortest bond.", "The values with spin–orbit coupling rest on a further run, with no atom moved and the spins started along c. All the others leave it out.", "In our tests on five chlorides and bromides, the gap in r²SCAN with a U was up to 1.5 eV too narrow. We have tested no fluoride, whose gap may be several eV too narrow.", "The nearest spins form triangles, whose three spins can't all be opposed. So a non-collinear order, which this search leaves out, may be lower."], "caution": "Some of these results are doubtful; see the notes after them.", "structure": {"cell": {"a": 6.171, "c": 7.591}, "sites": [["Rb", "1a", 0, 0, 0], ["Rb", "2d", "1/3", "2/3", 0.3314], ["Hg", "2d", "1/3", "2/3", 0.8145], ["Ni", "1b", 0, 0, 0.5], ["F", "3e", 0.5, 0, 0], ["F", "6i", 0.154, 0.846, 0.6515]], "relaxed_in": "r²SCAN+U (U = 2.4 eV on Ni)", "starting_structure": "a calculated one from the Alexandria database"}, "values": {"magnetic_order": "antiferromagnetic", "kind_of_order_is_decided_in_this_method": true, "net_moment_μB_per_formula_unit": 0.0, "site_moments_μB": {"Ni": [1.73, -1.73]}, "with_spin_orbit": {"sizes_of_spin_moments_μB": {"Ni": 1.73}}, "without_it_on_the_same_k_points": {"sizes_of_spin_moments_μB": {"Ni": 1.73}}, "list_of_orders": [{"order": "the ground state's order (spins opposed in 2/3 of the Ni–Ni pairs at 6.17 Å and all at 7.59 Å)", "energy_meV_per_magnetic_atom": -5.0}, {"order": "spins opposed in 2/3 of the Ni–Ni pairs at 6.17 Å and none at 7.59 Å", "energy_meV_per_magnetic_atom": -5.0}, {"order": "spins opposed in none of the Ni–Ni pairs at 6.17 Å and all at 7.59 Å", "energy_meV_per_magnetic_atom": -0.2}, {"order": "parallel spins", "energy_meV_per_magnetic_atom": 0}]}, "ground_state": {"method": "r²SCAN+U", "program": "dft", "energy_above_hull_meV_per_atom": 5}, "notes_on_the_results": {"notes": ["By their coarse meshes of k-points, the list's energies can be several meV off.", "Spins are opposed in 2/3 of the Ni–Ni pairs at 6.17 Å and in all at 7.59 Å. The spins form alternating (011) layers, 4.4 Å apart. With its spins parallel, the net moment is 2.00 μB per formula unit, which counts the spin outside the spheres too.", "This is the lowest state found from five collinear starts. The list's distances and energies, per Ni, are from rougher runs with fewer k-points, on the structure relaxed from parallel spins. With the full k-points, and relaxed only where that promised a gain, this state lies 5.0 meV per Ni below parallel spins. Relaxing this order promised next to no gain, so its structure is the one to which the parallel start relaxed. The list leaves out the state without moments, which lies at +2622."]}}